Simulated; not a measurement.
{"material": "amorphous SiO₂/largely crystalline HfO₂ with an oxide layer of 75% Ba and 25% La", "family": "dipole layers between amorphous silica and largely crystalline hafnia", "design": {"dopant": "Ba", "codopant": "La", "share": 25}, "added_cations_1e14_per_cm2": {"Ba": 5.44, "La": 1.81}, "method": "Learned potentials made this structure. NEP89 quenched the two films, and PET-MAD relaxed them, and then, with every mass set to 25 u, melted the middle of the stack at 5000 K, held it at 3200 K for 4.5 ps, cooled it to 1400 K in 9 ps and then to 100 K, and relaxed it. r²SCAN at 500 eV (PAW, Γ point, dipole correction) then relaxed it for up to 12 steps, towards 0.12 eV/Å. Atoms tagged 0 stayed where the potentials put them, and those tagged 2 moved as one body. The undoped stacks' and crystalline oxides' values were calculated beforehand in the DFT code, with the same PAW files. A threshold shift is the vacuum step of a blank, which is the same stack with a layer of HfO₂, less this stack's.", "check_against_measurements": "This method missed its check: for six elements, differences between mean shifts were 0.32 V off, where 0.25 was allowed and predicting no change gives 0.44. That supports a large change's direction, and not its size. The other quantities are unchecked. No measured shift was compared for Ba.", "limits": "There is no silicon channel, gate metal or fixed charge, and the layer was put at the interface by hand. The potentials have no explicit long-range electrostatics. PET-MAD's energies favour large dipoles more than r²SCAN's do, so it probably exaggerates differences between layers. The slab's free faces can set its gap. The melt's height is fixed by an assumed volume for each oxide, which the added thickness mostly repeats.", "note": "This is one small glass. Its step scatters from glass to glass by 0.6 to 1.2 V, depending on the layer, so only the mean of many is a prediction. A state's shares are as the DFT code divides it among the atoms, and another division would give other shares.", "zero_of_the_shifts": "The blank only adds HfO₂ to HfO₂, which should shift nothing, yet its vacuum step lies 0.26 ± 0.05 V from that of the stack with no layer, for an unknown cause. So the zero of these shifts is unsure by about that much, and those from the blank were mostly more negative than the measured ones.", "threshold_shift_of_all_cells_V": {"mean": -1.266, "standard_error": 0.076, "cells": 128, "mean_from_the_stack_with_no_layer": -1.001}, "r2SCAN": {"vacuum_step_hafnia_less_silica_eV": -1.083, "slab_gap_eV": 4.119, "highest_filled_state_shares": {"O": 0.94, "Si": 0.04, "Hf": 0.0, "Ba": 0.02, "La": 0.0}, "lowest_empty_state_shares": {"O": 0.45, "Si": 0.0, "Hf": 0.54, "Ba": 0.01, "La": 0.0}, "threshold_shift_V": -0.146, "largest_force_left_eV_per_angstrom": 0.477, "dopants": {"Ba": {"effective_coordination_number": 6.03, "oxygen_bond_angstrom": 2.726, "share_of_its_oxygens_on_Si": 0.35, "share_of_its_oxygens_on_Hf": 0.68}, "La": {"effective_coordination_number": 5.5, "oxygen_bond_angstrom": 2.452, "share_of_its_oxygens_on_Si": 0.5, "share_of_its_oxygens_on_Hf": 0.58}}, "Si_O_Si_bridges": 44, "oxygens_on_one_Si": 8, "O_O_bonds": 0}, "structure_from_the_learned_potentials": {"cell_angstrom": [10.5, 10.5, 29.0], "elements": "O Si O O Si Si O O O O O Si O Si O Si O O Si O O O O Si Si O Si O Si O Si O O O Si Si O O Si O O O Si O Si O Si Si Si O O O Si Si O O O Si O O O O O O O Si O O O O O O O O O Hf Hf O O O O O O O O Hf O O O O O O O Hf O O O O O O Hf Hf O O O O Hf O Hf Hf O O O Hf Hf O O O O Hf O O O Hf O Hf O O O Hf Hf Hf O Hf O Hf O Hf Hf Hf Hf O O Hf O O Ba Ba O O La La O O O Ba O O Ba Ba Ba", "tags": "10000011001001100010110110111100101010111001000100110000111000100000101021221112222212211222121221111221111112211112122111212222222222111122111111111111111111111", "positions_angstrom": [[8.299, 9.478, 9.447], [5.124, 1.172, 6.048], [5.323, 3.706, 8.386], [8.865, 1.651, 5.751], [7.66, 2.62, 6.27], [10.136, 1.412, 6.721], [8.82, 10.397, 12.424], [3.791, 0.384, 10.236], [8.237, 4.099, 6.017], [4.528, 6.225, 8.392], [5.671, 3.765, 12.342], [8.641, 9.618, 7.878], [7.549, 8.554, 5.026], [4.303, 4.184, 13.24], [4.708, 5.681, 13.689], [0.167, 6.698, 8.412], [8.772, 8.165, 7.176], [3.753, 8.69, 8.853], [2.8, 9.975, 9.269], [9.89, 0.076, 7.599], [9.612, 4.201, 9.846], [2.978, 3.835, 12.277], [0.75, 8.021, 7.616], [4.651, 10.388, 11.52], [8.664, 8.824, 12.834], [2.434, 0.303, 7.912], [7.138, 8.803, 10.353], [7.928, 8.068, 11.566], [2.175, 4.044, 10.853], [3.307, 4.501, 9.814], [5.025, 7.752, 8.436], [9.002, 6.321, 5.207], [6.214, 2.08, 10.16], [10.246, 2.674, 7.749], [9.174, 1.488, 12.082], [6.013, 2.256, 8.583], [7.718, 8.248, 14.072], [3.163, 4.462, 6.988], [10.298, 2.778, 9.471], [1.067, 5.161, 11.357], [6.099, 9.842, 10.999], [3.552, 1.296, 5.668], [1.809, 5.321, 6.686], [1.576, 9.461, 10.116], [9.44, 5.14, 6.236], [1.423, 5.681, 8.239], [2.34, 0.419, 6.302], [9.979, 5.402, 10.873], [8.935, 7.883, 5.567], [7.305, 10.165, 7.153], [10.083, 8.245, 13.351], [7.675, 2.181, 12.349], [4.047, 4.688, 8.38], [1.264, 8.144, 6.066], [5.156, 1.198, 7.686], [0.493, 4.634, 5.966], [6.253, 7.757, 9.506], [6.191, 2.336, 11.746], [9.568, 1.681, 10.476], [9.471, 5.82, 7.713], [0.996, 1.225, 5.896], [10.416, 8.448, 5.163], [8.984, 5.476, 12.1], [2.024, 6.709, 5.82], [6.22, 2.295, 5.558], [6.49, 9.203, 6.105], [7.465, 2.416, 7.874], [5.609, 8.139, 6.96], [10.222, 6.804, 9.979], [2.268, 9.375, 5.779], [1.337, 2.872, 10.082], [5.518, 10.246, 5.37], [4.466, 5.022, 23.924], [10.446, 6.284, 17.988], [6.951, 10.271, 22.156], [8.426, 3.272, 23.543], [8.521, 5.342, 17.104], [5.572, 6.644, 18.006], [0.79, 8.182, 16.047], [1.701, 3.268, 22.157], [4.469, 8.52, 23.921], [6.948, 3.272, 22.161], [9.673, 3.28, 21.956], [4.469, 1.521, 23.921], [7.0, 4.788, 15.808], [5.836, 5.022, 22.451], [4.426, 10.273, 21.964], [2.642, 10.115, 16.469], [7.583, 10.368, 18.58], [1.701, 6.768, 22.16], [2.026, 1.516, 23.971], [9.721, 1.524, 23.909], [8.342, 5.25, 19.237], [0.588, 5.019, 22.443], [5.134, 1.256, 12.349], [7.28, 8.523, 23.972], [2.026, 5.016, 23.973], [1.214, 1.636, 20.294], [1.67, 3.427, 18.508], [6.28, 1.706, 20.363], [1.801, 5.528, 18.488], [0.591, 8.517, 22.44], [4.422, 6.774, 21.965], [5.967, 4.929, 20.411], [9.489, 3.588, 17.232], [0.612, 5.294, 20.328], [7.461, 3.389, 19.977], [3.384, 4.781, 19.713], [6.702, 8.405, 18.431], [0.591, 1.518, 22.44], [7.282, 1.52, 23.971], [5.223, 9.662, 17.844], [8.077, 7.499, 17.033], [9.215, 10.093, 19.855], [2.851, 2.888, 20.127], [2.026, 8.52, 23.971], [8.981, 1.918, 19.613], [6.95, 6.771, 22.161], [1.704, 10.269, 22.154], [9.691, 6.693, 19.843], [4.035, 3.273, 14.558], [0.107, 0.037, 18.45], [9.719, 5.024, 23.917], [0.078, 2.239, 18.393], [9.721, 8.52, 23.912], [8.427, 6.77, 23.544], [4.421, 3.277, 21.966], [9.674, 6.772, 21.955], [7.279, 5.021, 23.974], [3.172, 3.267, 23.55], [8.427, 10.27, 23.541], [5.838, 1.521, 22.449], [9.677, 10.272, 21.955], [3.173, 10.268, 23.547], [0.265, 8.562, 20.307], [9.418, 7.942, 15.455], [0.508, 1.692, 16.422], [4.677, 6.421, 19.796], [3.173, 6.767, 23.55], [5.839, 8.522, 22.449], [5.846, 1.078, 18.395], [8.301, 8.276, 19.774], [9.349, 5.864, 15.245], [0.7, 10.173, 16.568], [9.361, 9.969, 15.694], [5.732, 1.693, 16.461], [0.909, 3.89, 14.899], [8.324, 1.738, 15.442], [2.721, 5.255, 16.714], [3.945, 1.659, 19.068], [7.29, 5.844, 13.628], [4.999, 4.062, 16.691], [10.083, 2.146, 13.215], [2.932, 7.189, 18.887], [6.598, 3.174, 18.259], [4.185, 0.644, 14.814], [3.881, 9.501, 12.593], [5.602, 8.232, 20.209], [3.538, 7.696, 16.289], [1.783, 7.999, 11.947], [2.84, 9.741, 19.64]]}, "structure_after_r2SCAN": {"cell_angstrom": [10.5, 10.5, 29.0], "elements": "O Si O O Si Si O O O O O Si O Si O Si O O Si O O O O Si Si O Si O Si O Si O O O Si Si O O Si O O O Si O Si O Si Si Si O O O Si Si O O O Si O O O O O O O Si O O O O O O O O O Hf Hf O O O O O O O O Hf O O O O O O O Hf O O O O O O Hf Hf O O O O Hf O Hf Hf O O O Hf Hf O O O O Hf O O O Hf O Hf O O O Hf Hf Hf O Hf O Hf O Hf Hf Hf Hf O O Hf O O Ba Ba O O La La O O O Ba O O Ba Ba Ba", "tags": "10000011001001100010110110111100101010111001000100110000111000100000101021221112222212211222121221111221111112211112122111212222222222111122111111111111111111111", "positions_angstrom": [[8.309, 9.471, 9.444], [5.124, 1.172, 6.048], [5.323, 3.706, 8.386], [8.865, 1.651, 5.751], [7.66, 2.62, 6.27], [10.136, 1.412, 6.721], [8.824, 10.358, 12.323], [3.781, 0.374, 10.272], [8.237, 4.099, 6.017], [4.528, 6.225, 8.392], [5.746, 3.802, 12.136], [8.641, 9.618, 7.878], [7.549, 8.554, 5.026], [4.356, 4.272, 12.962], [4.586, 5.864, 13.087], [0.167, 6.698, 8.412], [8.772, 8.165, 7.176], [3.753, 8.69, 8.853], [2.79, 9.969, 9.286], [9.89, 0.076, 7.599], [9.65, 4.165, 9.791], [3.018, 3.677, 12.144], [0.75, 8.021, 7.616], [4.688, 10.41, 11.537], [8.719, 8.777, 12.688], [2.434, 0.303, 7.912], [7.119, 8.804, 10.308], [7.846, 8.013, 11.516], [2.169, 3.963, 10.779], [3.285, 4.498, 9.777], [5.025, 7.752, 8.436], [9.002, 6.321, 5.207], [6.249, 2.014, 10.127], [10.246, 2.674, 7.749], [9.226, 1.421, 11.909], [6.013, 2.256, 8.583], [7.928, 8.232, 14.014], [3.163, 4.462, 6.988], [10.309, 2.741, 9.419], [1.082, 5.07, 11.341], [6.103, 9.854, 10.946], [3.552, 1.296, 5.668], [1.809, 5.321, 6.686], [1.581, 9.442, 10.137], [9.44, 5.14, 6.236], [1.423, 5.681, 8.239], [2.34, 0.419, 6.302], [10.022, 5.363, 10.809], [8.935, 7.883, 5.567], [7.305, 10.165, 7.153], [10.142, 8.098, 12.943], [7.762, 2.161, 12.257], [4.047, 4.688, 8.38], [1.264, 8.144, 6.066], [5.156, 1.198, 7.686], [0.493, 4.634, 5.966], [6.26, 7.743, 9.472], [6.268, 2.328, 11.696], [9.547, 1.594, 10.305], [9.471, 5.82, 7.713], [0.996, 1.225, 5.896], [10.416, 8.448, 5.163], [8.987, 5.398, 11.985], [2.024, 6.709, 5.82], [6.22, 2.295, 5.558], [6.49, 9.203, 6.105], [7.465, 2.416, 7.874], [5.609, 8.139, 6.96], [10.248, 6.783, 9.974], [2.268, 9.375, 5.779], [1.347, 2.793, 10.017], [5.518, 10.246, 5.37], [5.004, 5.203, 23.223], [11.134, 6.792, 17.313], [7.488, 10.452, 21.456], [8.963, 3.453, 22.842], [8.616, 5.158, 16.539], [6.038, 6.798, 17.343], [1.379, 8.322, 14.906], [2.239, 3.449, 21.457], [5.006, 8.701, 23.22], [7.486, 3.454, 21.46], [10.211, 3.461, 21.255], [5.007, 1.702, 23.22], [7.063, 4.919, 15.251], [6.374, 5.203, 21.75], [4.964, 10.454, 21.263], [3.017, 9.869, 16.453], [8.107, 10.537, 17.882], [2.239, 6.949, 21.459], [2.564, 1.697, 23.27], [10.258, 1.704, 23.209], [9.017, 5.289, 18.642], [1.125, 5.2, 21.742], [5.209, 1.278, 12.337], [7.818, 8.704, 23.271], [2.563, 5.197, 23.272], [1.765, 1.809, 19.589], [2.149, 3.609, 17.806], [6.809, 1.899, 19.666], [2.307, 5.765, 17.831], [1.128, 8.698, 21.74], [4.96, 6.955, 21.264], [6.54, 5.099, 19.716], [9.988, 3.552, 16.539], [1.175, 5.488, 19.626], [8.094, 3.538, 19.354], [4.068, 4.85, 18.779], [7.232, 8.541, 17.776], [1.129, 1.699, 21.739], [7.819, 1.702, 23.27], [5.76, 9.844, 17.183], [8.541, 7.282, 16.656], [9.716, 10.275, 19.204], [3.358, 3.09, 19.433], [2.564, 8.7, 23.27], [9.558, 2.02, 18.987], [7.488, 6.952, 21.46], [2.241, 10.45, 21.454], [10.228, 6.923, 19.102], [4.212, 3.487, 14.354], [0.58, 0.174, 17.812], [10.257, 5.205, 23.216], [0.638, 2.308, 17.707], [10.259, 8.701, 23.211], [8.964, 6.951, 22.844], [4.959, 3.458, 21.265], [10.211, 6.953, 21.255], [7.817, 5.202, 23.273], [3.709, 3.448, 22.849], [8.965, 10.451, 22.84], [6.376, 1.702, 21.749], [10.214, 10.453, 21.255], [3.711, 10.448, 22.846], [0.791, 8.749, 19.639], [9.918, 7.756, 15.072], [1.258, 1.609, 15.725], [5.208, 6.591, 19.13], [3.711, 6.948, 22.849], [6.377, 8.703, 21.748], [6.364, 1.187, 17.777], [8.808, 8.457, 19.126], [9.656, 5.721, 14.866], [1.149, 10.126, 15.962], [9.687, 9.713, 15.568], [6.116, 1.864, 15.926], [1.12, 3.96, 14.406], [8.602, 1.516, 15.099], [3.178, 5.519, 16.067], [4.469, 1.932, 18.323], [7.225, 5.968, 13.223], [5.186, 4.158, 16.445], [10.231, 2.048, 12.959], [3.462, 7.324, 18.36], [7.391, 3.431, 17.525], [4.134, 0.922, 14.768], [4.004, 9.518, 12.669], [6.155, 8.405, 19.522], [4.094, 7.799, 15.5], [1.989, 7.924, 11.992], [3.345, 9.854, 18.977]]}, "run_times": ["melt and quench of 2 cells with the learned potential PET-MAD, 64 runs (161 atoms): 2,527 to 5,559 s each on 4 vCPUs (AMD EPYC, Intel Xeon).", "r²SCAN relaxation, 128 runs (161 atoms): 138 to 1,475 s each on 16 vCPUs (AMD EPYC, Intel Xeon).", "HSE06 single point, 4 runs (161 atoms): 414 to 770 s each on 16 vCPUs (AMD EPYC, Intel Xeon)."]}